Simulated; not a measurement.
{"formula": "Li4(O2)3", "space_group": "Cc", "property": "relaxed structure and formation energy", "method": {"name": "r²SCAN", "program": "dft", "known_error": "On oxides and halides in our tests, it missed measured formation enthalpies by 0.07 eV per atom and volumes by 1% on average. Its competing phases and elements may have used one too. Put on one zero, their energies agreed within 0.13 meV per atom in nine of ten, but about one magnetic run in fifty ended in another state."}, "notes": ["A learned potential took the relaxation's first steps, and DFT finished it. No distortion of lower symmetry was looked for, except any that an order of spins or orbitals brings, so the crystal may be unstable against one.", "The hull is built from a list of measured and predicted phases of these elements, in the same method. Most of those were relaxed by a learned potential and then loosely by DFT, which in a few left the potential's cell as it was.", "The formula unit of a net moment is Li₂O₃.", "The states at the Fermi level are averaged over about 0.1 eV.", "A label such as Li1 counts that element's sites, in the structure's order.", "The formation energy is relative to bcc Li and O₂ molecules.", "r²SCAN can give a metal moments that are too large, or that the real one lacks, and can choose the wrong order."], "caution": "Some of these results are doubtful; see the notes after them.", "structure": {"cell": {"a": 8.339, "b": 10.531, "c": 5.375, "beta": 128.39}, "sites": [["Li", "4a", 0, 0.0279, 0], ["Li", "4a", 0.0409, 0.2617, 0.1737], ["Li", "4a", 0.0847, 0.4704, 0.6419], ["Li", "4a", 0.2998, 0.2453, 0.9212], ["O", "4a", 0.0451, 0.3203, 0.8355], ["O", "4a", 0.0468, 0.1847, 0.8305], ["O", "4a", 0.1916, 0.0753, 0.4739], ["O", "4a", 0.2925, 0.3232, 0.5781], ["O", "4a", 0.2926, 0.4576, 0.5721], ["O", "4a", 0.3916, 0.0773, 0.6802]], "relaxed_in": "r²SCAN", "before_relaxation": {"source": "a guess, made by putting other elements into another crystal's structure, and relaxing or resizing it with learned potentials", "space_group": "I-43d", "cell": {"a": 7.028}, "sites": [["Li", "16c", 0.0393, 0.0393, 0.0393], ["O", "24d", 0.2758, 0, 0.25]]}}, "values": {"formation_energy_eV_per_atom": -1.137, "energy_above_hull_meV_per_atom": 90, "cohesive_energy_eV_per_atom": 3.47, "band_gap_eV": 0.0, "states_at_fermi_level_per_eV_per_atom": 0.3, "unenhanced_sommerfeld_coefficient_mJ_per_K2_per_mol_of_atoms": 0.7, "density_g_per_cm3": 2.22, "volume_Å3_per_atom": 9.25, "magnetic_order": "ferromagnetic", "kind_of_order_is_decided_in_this_method": true, "net_moment_μB_per_formula_unit": 1.0, "dimensions_of_bonding": 3, "is_polar": true, "nearest_neighbours_Å": {"O–O": 1.31, "Li–O": 1.94}, "neighbours": {"Li1": "7 O (5 at 1.97 to 2.06 and 2 at 2.56 to 2.73 Å) and 1 Li at 2.58 Å [1 more O at 2.81 Å]", "Li2": "6 O at 1.94 to 2.35 Å [1 more O at 2.77 Å]", "Li3 and Li4": "7 O (5 at 1.95 to 2.08 and 2 at 2.50 to 2.67 Å) [1 more O at 2.86 to 2.90 Å]", "O1 and O2": "1 O at 1.43 Å and 5 Li (4 at 1.94 to 2.04 and 1 at 2.65 to 2.73 Å)", "O3": "1 O at 1.31 Å and 4 Li (2 at 2.01 to 2.06, 1 at 2.35 and 1 at 2.67 Å)", "O4": "1 O at 1.42 Å and 3 Li (1 at 1.97, 1 at 1.98 and 1 at 2.01 Å)", "O5": "1 O at 1.42 Å and 4 Li (1 at 1.97, 2 at 1.99 and 1 at 2.00 Å)", "O6": "1 O at 1.31 Å and 4 Li (3 at 2.01 to 2.12 and 1 at 2.57 Å)"}, "lowest_mixture_of_other_formulas": [{"formula": "Li2O2", "space_group": "P6_3/mmc", "share_of_atoms": 0.8, "formation_energy_eV_per_atom": -1.528, "structure_is_from": "the Materials Project"}, {"formula": "O2", "space_group": "C2/m", "share_of_atoms": 0.2, "formation_energy_eV_per_atom": -0.028, "structure_is_from": "the Materials Project"}], "energy_above_that_mixture_meV_per_atom": 90}, "notes_on_the_results": {"notes": ["In a separate calculation of its elastic constants at 0 K, a strain lowered the structure's energy, so it came out mechanically unstable. These values are for it undistorted.", "The crystal's relaxation began in space group I-43d with 20 atoms in the primitive cell, and didn't keep that symmetry.", "Another structure of this formula, one built by analogy with a form of Rb₂O₃, in space group I-43d, lies 90 meV per atom above the crystal.", "The crystal's O₂ or O₃ groups have unpaired electrons, which r²SCAN spreads into a band. The superoxides of K, Rb and Cs are really insulators (Kováčik et al., 2012, arXiv:1206.1423), and this crystal may well be one too."]}, "run_times": {"relaxation_and_ground_state": ["The learned potential PET-MAD, first guess at the structure, which DFT may not use (20 atoms): 10 s on 4 vCPUs (AMD EPYC).", "r²SCAN single point, 5 runs (20 atoms): from 5 s (6×6×6 k-mesh, light settings) to 27 s (6×6×6 k-mesh, spin-polarised, light settings) on 4 vCPUs, summing to 65 s.", "r²SCAN single point, 19 runs (spin-polarised): from 6 s (20 atoms, 8×8×8 k-mesh) to 55 s (40 atoms, 256 k-points) on 16 vCPUs (AMD EPYC), summing to 8.4 min.", "r²SCAN relaxation, 5 runs (spin-polarised): from 9 s (20 atoms, 6×6×6 k-mesh, 6 steps) to 1.8 min (40 atoms, 108 k-points, 20 steps) on 16 vCPUs (AMD EPYC), summing to 3.8 min.", "r²SCAN single point with band energies, 2 runs (20 atoms, 504 k-points, spin-polarised): 34 s (bands at 5 k-points) and 53 s (bands at 349 k-points) on 16 vCPUs (AMD EPYC).", "Together these used 3.7 vCPU-hours."]}}